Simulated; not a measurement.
{"formula": "YSb", "space_group": "Fm-3m", "property": "the elastic constants, and the bulk, shear and Young's moduli", "method": {"name": "small strains, starting from the crystal as relaxed in BLYP", "program": "our DFT code", "run_in": "BLYP", "as_run": ["Our DFT code strained the relaxed crystal, in BLYP."], "in_general": "The cell is strained slightly along each independent direction, its atoms are relaxed, and the elastic constants are read from the stresses, in the ground state's own method and magnetic order. The moduli are Hill's means for a dense polycrystal at 0 K. They say how a perfect crystal gives at first, and nothing of when it yields or breaks. Our DFT code, VASP or ABINIT gives the forces and stresses, and our own scripts fit the constants to them. Outside our DFT code they also relax the atoms, and they correct VASP's stress for its cutoff."}, "notes": ["Our DFT code strained the relaxed crystal, in BLYP."], "structure": {"cell": {"a": 6.309}, "sites": [["Y", "4a", 0, 0, 0], ["Sb", "4b", 0.5, 0.5, 0.5]], "relaxed_in": "BLYP", "starting_structure": "a measured one from the Crystallography Open Database"}, "values": {"bulk_modulus_in_GPa": 55, "shear_modulus_in_GPa": 35, "Young's_modulus_in_GPa": 86}, "notes_on_the_results": {"notes": ["Elastic constants in GPa (atoms relaxed under strains of about 2%): C₁₁ = 125, C₁₂ = 19.7, C₄₄ = 26.2.", "A polycrystal, by Hill's mean: bulk modulus 54.7 GPa, shear modulus 34.8 GPa, Young's modulus 86.1 GPa, Poisson's ratio 0.24."]}, "run_times": {"this_calculation": ["Our DFT code, BLYP relaxation in a fixed cell for the elastic constants, 2 runs (2 atoms, 18×18×18 k-mesh, 1 step): 3 to 5 s each on 16 vCPUs."]}}